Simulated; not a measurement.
{"formula": "Ba2Mg2CuP3", "space_group": "P6_3/mmc", "property": "elastic stiffness", "method": {"name": "r²SCAN, from the stresses under strains of about 1% with the atoms relaxed, at 0 K", "program": "dft", "known_error": "In our tests of r²SCAN on semiconductors and insulators without moments, the bulk modulus was typically 6% from the measured one (167 crystals), and the shear modulus 4%, mostly too high (57)."}, "notes": ["The constants are the independent ones, in Voigt's notation, with x along a and y in the plane of a and b.", "The first three moduli are a polycrystal's, as Hill's means of Reuss's and Voigt's bounds, and they give the sound speeds and the Debye temperature. The hydrostatic bulk modulus is a single crystal's, in the limit of zero pressure. The minimum conductivity is Cahill's estimate of what vibrations alone would carry in the same solid fully disordered, at high temperature, and isn't the crystal's.", "An elastically stable crystal can still have unstable vibrations."], "structure": {"cell": {"a": 4.305, "c": 24.349}, "sites": [["Ba", "4e", 0, 0, 0.1573], ["Mg", "4f", "1/3", "2/3", 0.5384], ["Cu", "2c", "1/3", "2/3", 0.25], ["P", "2d", "1/3", "2/3", 0.75], ["P", "4f", "1/3", "2/3", 0.0699]], "relaxed_in": "r²SCAN", "starting_structure": "a calculated one, made by putting other elements into a structure from the Materials Project or the Crystallography Open Database and relaxing it with the learned potential PET-OMat"}, "values": {"bulk_modulus_GPa": 57.6, "shear_modulus_GPa": 40.0, "young_modulus_GPa": 97.4, "poisson_ratio": 0.22, "elastically_stable": true, "elastic_constants_GPa": {"C11": 108, "C12": 34.1, "C13": 30.8, "C33": 110, "C44": 43.0}, "density_g_per_cm3": 4.08, "hydrostatic_bulk_modulus_GPa": 57.6, "bulk_modulus_bounds_GPa": [57.6, 57.6], "shear_modulus_bounds_GPa": [39.9, 40.1], "universal_anisotropy_index": 0.02, "bulk_over_shear_modulus": 1.44, "young_moduli_along_x_y_z_GPa": [93.3, 93.3, 97.1], "linear_compressibilities_along_x_y_z_per_TPa": [5.75, 5.75, 5.85], "longitudinal_sound_speed_km_per_s": 5.22, "transverse_sound_speed_km_per_s": 3.13, "mean_sound_speed_km_per_s": 3.46, "debye_temperature_K": 355, "minimum_lattice_thermal_conductivity_W_per_m_K": 0.76}, "ground_state": {"method": "r²SCAN", "program": "dft", "energy_above_hull_meV_per_atom": 7, "magnetic_order": "none"}, "notes_on_the_results": {"notes": ["The remaining notes are on the crystal's structure and ground state.", "At its size, the gap in r²SCAN is typically 20 to 40% too narrow, by our tests, and can be under half the real one."]}, "run_times": {"this_property": ["r²SCAN relaxation in a fixed cell for the elastic constants, 4 runs (16 atoms, 200 k-points): from 17 s (4 steps) to 28 s (3 steps) on 16 vCPUs (AMD EPYC), summing to 91 s."]}}